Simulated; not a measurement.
{"formula": "BiAuS2", "space_group": "Pm", "property": "band gap", "method": {"name": "HSE06, without phonons or spin–orbit coupling, but for the values that name the coupling", "program": "dft", "known_error": "In our tests on 56 compounds of Tl, Pb or Bi, HSE06 without spin–orbit coupling missed the measured gap by 0.5 eV on average, and was usually too wide."}, "notes": ["HSE06's band edges were sought on its k-mesh, at points where the ground state's bands lie at or near their edges, and where its own levels pointed to a narrower gap. So a place that symmetry doesn't fix is usually taken from those bands, and is only rough.", "The change that spin–orbit coupling makes to the gap is from HSE06 made self-consistent with it.", "In our tests on 16 gaps under 4 eV, HSE06 with the coupling was 0.2 eV narrower than measured on average, and it can be 1 eV narrower in an ionic crystal.", "Coordinates of k are in the reciprocal axes of the conventional cell.", "The remaining notes are on the crystal's structure and ground state.", "The ground state's two gaps alone don't show whether spin–orbit coupling has inverted the bands."], "caution": "The crystal's structure or ground state is in some doubt; see the notes after the results.", "structure": {"cell": {"a": 4.198, "b": 7.588, "c": 6.251, "beta": 101.26}, "sites": [["Bi", "1a", 0, 0, 0], ["Bi", "1b", 0.0232, 0.5, 0.8787], ["Au", "2c", 0.4079, 0.253, 0.3386], ["S", "1a", 0.7341, 0, 0.3485], ["S", "1b", 0.0708, 0.5, 0.3073], ["S", "2c", 0.5948, 0.2483, 0.8071]], "relaxed_in": "r²SCAN+rVV10", "starting_structure": "a calculated one from the Alexandria database"}, "values": {"band_gap_eV": 1.39, "gap_type": "indirect", "valence_top_at": "zone-boundary point k = (0.5, 0.5, −0.5)", "conduction_bottom_at": "near k = (0, 0.25, 0.5)", "least_direct_gap_eV": 1.53, "least_direct_gap_at": "zone-boundary point k = (0.5, 0.5, −0.5)", "band_gap_with_spin_orbit_eV": 0.86, "least_direct_gap_with_spin_orbit_eV": 1.07}, "ground_state": {"method": "r²SCAN+rVV10", "program": "dft", "energy_above_hull_meV_per_atom": 83, "band_gap_eV": 1.07, "band_gap_with_spin_orbit_eV": 0.57, "magnetic_order": "none"}, "notes_on_the_results": {"notes": ["The remaining notes are on the crystal's structure and ground state.", "The crystal's strongest bonds, judged by their lengths, formed layers before its relaxation, and now form a three-dimensional network.", "Another structure of this formula, one built by analogy with a form of AgBiS₂, in space group P3_221, lies 27 meV per atom below the crystal."]}, "run_times": {"this_property": ["HSE06 single point with band energies, 3 runs (8 atoms): from 24 s (45 k-points, bands at 11 k-points) to 42 s (84 k-points, bands at 10 k-points) on 16 vCPUs (Intel Xeon), summing to 93 s.", "HSE06+SOC single point with band energies (8 atoms, 48 k-points, bands at 2 k-points): 2.5 min on 16 vCPUs (Intel Xeon).", "Together these used 64 vCPU-minutes."]}}